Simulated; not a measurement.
{"formula": "MgAu2Sn", "space_group": "Cmcm", "property": "band gap", "method": {"name": "HSE06, without phonons or spin–orbit coupling", "program": "dft", "known_error": "In our tests HSE06 closed several narrow gaps, of up to 0.3 eV, and an optical one of 0.75 eV. A zero can also be false where the real crystal has a lower symmetry."}, "caution": "The crystal's structure or ground state is in some doubt; see the notes after the results.", "structure": {"cell": {"a": 3.749, "b": 19.104, "c": 4.411}, "sites": [["Mg", "4c", 0, 0.0574, 0.25], ["Au", "4c", 0, 0.4462, 0.25], ["Au", "4c", 0, 0.6672, 0.25], ["Sn", "4c", 0, 0.8165, 0.25]], "relaxed_in": "r²SCAN", "starting_structure": "a calculated one from the Alexandria database"}, "values": {"band_gap_eV": 0.0, "band_gap_with_spin_orbit_eV": null}, "ground_state": {"method": "r²SCAN", "program": "dft", "energy_above_hull_meV_per_atom": 66, "band_gap_eV": 0.0, "band_gap_with_spin_orbit_eV": 0.0, "magnetic_order": "none"}, "notes_on_the_results": {"notes": ["HSE06 with spin–orbit coupling wasn't run, since so plain a metal would have no gap with it either.", "The remaining notes are on the crystal's structure and ground state.", "Learned potentials relaxed some other structures of this formula and put them higher, and DFT didn't calculate them, so one may still be lower."]}, "run_times": {"this_property": ["HSE06 single point with band energies (8 atoms, 100 k-points, bands at 10 k-points): 29 s on 16 vCPUs (AMD EPYC)."]}}